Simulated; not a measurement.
{"title": "GeH₂(g) → GeH₂*, at two bonded surface atoms (bare Si and bare Si) on otherwise H-covered Si(110)", "sort": "addition to dangling bonds", "process": "epitaxy on Si from the vapour, or its doping, pretreatment or contamination", "equation": "GeH₂(g) → GeH₂*", "surface": "H-covered Si(110): unreconstructed. Each dangling bond bears H, except at the reacting site. The site is two bonded surface atoms (Si and Si), which are bare. What it costs to uncover a site isn't counted. In the equation, * marks a group on the surface.", "molecules": ["germylene"], "series": [{"series": "addition to dangling bonds, as the reaction changes (crystal: Si; face: (110); cover of the other sites: H; at two bonded surface atoms (bare Si and bare Si))", "what_changes": "the reaction", "here": "GeH₂(g) → GeH₂*"}, {"series": "addition to dangling bonds, as the face changes (reaction: GeH₂(g) → GeH₂*; crystal: Si; cover of the other sites: H)", "what_changes": "the face", "here": "(110), at two bonded surface atoms (bare Si and bare Si)"}, {"series": "addition to dangling bonds, as the crystal changes (reaction: GeH₂(g) → GeH₂*; face: (110); cover of the other sites: H; site: two bonded surface atoms)", "what_changes": "the crystal", "here": "Si, at two bonded surface atoms (bare Si and bare Si)"}, {"series": "addition to dangling bonds, as the site's atoms change (reaction: GeH₂(g) → GeH₂*; crystal: Si; face: (110); cover of the other sites: H; site: two bonded surface atoms)", "what_changes": "the site's atoms", "here": "at two bonded surface atoms (bare Si and bare Si)"}], "method": {"slab": "The slab has 5 atomic layers, and was built at the bulk's r²SCAN+rVV10 lattice constants. Its lowest layer is held, as is the underside's ending of H. The top's reconstruction and cover were chosen, and weren't tested against others. For this record DFT relaxed all but the 24 held atoms of the slab's 82 (Si₆₀H₂₂), in a periodic cell of 11.53 by 10.87 Å at 90° (1.25 nm²) that is 25 Å high.", "dft": "Plane-wave PAW DFT in our DFT code, with a cutoff of 510 eV (around which the plane waves fade out), a 2×2 mesh of k-points shifted from Γ by 0.5 and 0.5 of a step, Gaussian smearing of 0.02 eV and a dipole correction. Each gas is one molecule in a box, at the same cutoff. Structures were converged on r²SCAN+rVV10's own forces, to 0.03 eV/Å unless a doubt says otherwise, by our optimiser, in which a learned potential only chooses the next point. Each energy is then a single point with a search for lower electronic states, magnetic ones included. The values in HSE06-D3(BJ), rev-vdW-DF2 and RPBE are such single points on r²SCAN+rVV10's structures, and not those methods' own minima or saddles. RPBE has no dispersion term, so can put a state that dispersion binds, as it does a large adsorbed molecule, far too high.", "search": "Paths were searched with the potential PET-MAD (PET-MAD-S 1.6, learned from r²SCAN without spin), with D3(BJ) added. From 1 choice of reacting atoms it relaxed 110 poses with the bonds half made, tried to climb from 6 of them to saddles, and drove the bonds from 10 other starts, and found 9 paths, repeats included. One of the lowest paths was then tried in DFT. A lower path, or another reaction altogether, may exist. Any barrier between the gas and the path's start wasn't searched for in DFT.", "clusters": "A value “on a cluster” is the slab's in HSE06-D3(BJ), plus the named method's less HSE06-D3(BJ)'s on H14GeSi6, which is cut from each structure around the reacting atoms, with H on its 10 cut bonds. A gas is its own cluster. Those runs are our DFT code's, all-electron and scalar-relativistic, with the functionals in x2c-TZVPPall with added diffuse functions, and with no counterpoise correction. CCSD(T) is on restricted Hartree–Fock orbitals, with a frozen core and frozen natural orbitals, in x2c-TZVPPall, and MP2 adds the step to x2c-QZVPPall with diffuse functions, without extrapolating. Whatever the cluster leaves out, such as most of a molecule's binding by dispersion, stays the hybrid's. As a test of the cut, the change from r²SCAN+rVV10 to HSE06-D3(BJ) in the reaction energy differs by 0.00 eV between cluster and slab, or 0% of that value.", "zero_point_terms": "They are harmonic, from the vibrations of 11 atoms at and around the reacting bonds, with all the others held. Each is for r²SCAN+rVV10's own states, and needn't suit a method whose value is between others."}, "known_errors": ["This sort of step missed our check against measurements. Against the measured activation energy of acetylene's sticking on Si(001), with zero-point terms added and the lowest of our mechanisms, r²SCAN+rVV10 was 0.50 eV too low (311% of its size). On the same structures the error was 0.48 eV (302%) in HSE06-D3(BJ), 0.41 eV (255%) in rev-vdW-DF2, 0.01 eV (6%) in RPBE. An apparent activation energy of sticking is only a rough measure of the saddle's energy from the gas.", "In 94 random steps of this kind, a second search with two to four times the tries found a path more than 0.1 eV lower, or one with no barrier, in 6, where barriers averaged 1.0 eV. Six slower ones hadn't ended, and neither search can find a mechanism that wasn't among its routes.", "On our structures, mostly of non-metals, VASP's single points repeated 133 of r²SCAN+rVV10's barriers to 0.008 eV on average (1% of their mean size), and 159 reaction energies to 0.012 eV (1%). A finer k-mesh moved such values by under 0.01 eV on average (under 1%), and by 0.17 eV at most.", "Energies are electronic ones, extrapolated to no smearing, with no zero-point, thermal or entropy terms and no spin–orbit coupling. They hold for this slab and coverage, and the slab's size wasn't varied for this case."], "reacting_bonds": {"site_and_mechanism": "the Ge atom bridges the two sites", "bonds_to_form": ["Ge83–Si5", "Ge83–Si2"]}, "outcome": "No barrier was found along this path. DFT followed it downhill to the reacted state. It starts 0.41 eV below the reactants apart, with the gas's nearest atom 3.6 Å from one of the surface's.", "values": [{"quantity": "barrier from the path's start to its end", "definition": "No saddle was found, in r²SCAN+rVV10. The other methods didn't test that.", "eV": {"r²SCAN+rVV10": 0.0}}, {"quantity": "reaction energy", "definition": "The energy of the path's end less that of the reactants apart. It's negative where the step releases energy. The product is the minimum in which this path ends, and may not be the lowest.", "eV": {"r²SCAN+rVV10": -2.92, "CCSD(T) on a cluster": -2.69, "HSE06-D3(BJ)": -2.86, "rev-vdW-DF2": -2.46, "RPBE": -2.07, "ωB97M-V on a cluster": -2.58}, "agreement": "The slab's 3 methods with dispersion agree on the sign, and span 0.46 eV, or 16% of r²SCAN+rVV10's value. RPBE, without dispersion, has the same sign as r²SCAN+rVV10.", "zero_point_term_to_add_eV": {"r²SCAN+rVV10": 0.16}}], "states": {"about": "All of these are r²SCAN+rVV10's, unless a key names another method. An atom's number is its place in the cell, and a bonded neighbour is any atom within about 1.3 times the sum of the covalent radii, which at a saddle can be a mere contact. Energies count from the surface before the step, with any arriving gas far away. Stiff vibrations are the harmonic ones above 1300 cm⁻¹, of the atoms around the reacting bonds alone. Bader's charges are left out where their basins were doubtful, and on a slab with covalent bonds between like atoms, where their signs can mislead. Löwdin's are on another scale, and are too positive by the electrons that their orbitals miss, as their mean shows. A slab's gap and edges are those of the whole thin slab at its k-points, surface states and underside included, so they aren't the material's own. Those points omit Γ, so they can overstate even the slab's gap, and serve only to compare states. Where a molecule has no bound empty level, its LUMO is a state of its box. The dipole is the whole cell's, and is positive where its positive end is on top.", "in_order": [{"state": "the surface before the step", "is": "a minimum", "stiff_vibrations_per_cm": [2136, 2160], "bonded_neighbours_Å": {"Si2": "Si5 2.28, Si4 2.37, Si14 2.41", "Si5": "Si2 2.28, Si17 2.32, Si3 2.34"}, "loewdin_charges_e": {"Si2": -0.14, "Si5": 0.22, "mean of all atoms": 0.04}, "gap_eV": {"r²SCAN+rVV10": 1.0, "HSE06-D3(BJ)": 1.41}, "band_edges_from_the_vacuum_eV": {"r²SCAN+rVV10": {"highest_filled": -5.14, "lowest_empty": -4.15}, "HSE06-D3(BJ)": {"highest_filled": -5.35, "lowest_empty": -3.94}}, "dipole_e_Å": -0.07}, {"state": "the arriving gas", "is": "a molecule of GeH₂", "stiff_vibrations_per_cm": [1905, 1916], "bonded_neighbours_Å": {"Ge83": "H84 1.59, H85 1.59"}, "loewdin_charges_e": {"Ge83": 0.25, "mean of all atoms": 0.04}, "homo_lumo_gap_eV": {"r²SCAN+rVV10": 2.47, "HSE06-D3(BJ)": 3.18}}, {"state": "the path's start", "is": "no minimum, but the point from which DFT's free relaxation began, as the potential's search placed it", "energy_eV": -0.41, "lengths_Å": {"Ge83–Si5": 4.07, "Ge83–Si2": 3.7}}, {"state": "the path's end", "is": "a minimum", "energy_eV": -2.92, "lengths_Å": {"Ge83–Si5": 2.39, "Ge83–Si2": 2.39}, "stiff_vibrations_per_cm": [2097, 2128, 2153, 2154], "bonded_neighbours_Å": {"Si2": "Si5 2.33, Si14 2.33, Si4 2.34, Ge83 2.39", "Si5": "Si2 2.33, Si17 2.33, Si3 2.34, Ge83 2.39", "Ge83": "H85 1.53, H84 1.53, Si5 2.39, Si2 2.39"}, "loewdin_charges_e": {"Si2": -0.01, "Si5": -0.01, "Ge83": 0.21, "mean of all atoms": 0.04}, "gap_eV": {"r²SCAN+rVV10": 1.92, "HSE06-D3(BJ)": 2.35}, "dipole_e_Å": 0.06}]}, "structures": {"about": "Positions in Å of the reacting groups and the atoms that hold them, with the vacuum along +z. The slab is periodic in its plane, so two bonded atoms may be printed a cell apart. The minima and saddles are r²SCAN+rVV10's.", "the path's start": "Si2 3.78 1.23 15.29; Si3 7.65 1.35 14.86; Si4 1.95 2.70 14.90; Si5 5.59 2.40 14.54; Si14 3.89 0.07 13.13; Si17 5.74 4.13 12.98; Ge83 5.00 2.44 18.56; H84 5.12 1.16 19.48; H85 3.55 2.75 19.11", "the path's end": "Si2 3.84 1.38 14.79; Si3 7.68 1.34 14.82; Si4 1.93 2.73 14.82; Si5 5.77 2.70 14.79; Si14 3.83 -0.09 12.99; Si17 5.78 4.17 12.99; Ge83 4.81 2.04 16.88; H84 5.75 1.20 17.73; H85 3.86 2.89 17.72"}, "run_times": ["relaxations with the learned potential PET-MAD and D3(BJ) (82 atoms): 29 s on 8 vCPUs (AMD EPYC).", "search for the step's paths with the learned potential PET-MAD and D3(BJ) (85 atoms): 1,004 s on 16 vCPUs (AMD EPYC).", "r²SCAN+rVV10 relaxation in our DFT code, with the learned potential PET-MAD choosing the steps, 2 runs (82 to 85 atoms): 37 to 263 s each on 16 vCPUs (AMD EPYC, Intel Xeon).", "r²SCAN+rVV10 single point in our DFT code, with a search for lower electronic states, 4 runs (82 to 85 atoms): 59 to 212 s each on 16 vCPUs (AMD EPYC, AMD EPYC 9755).", "r²SCAN+rVV10 relaxation of a molecule in our DFT code, with the learned potential PET-MAD choosing the steps (3 atoms): 18 s on 8 vCPUs (AMD EPYC).", "r²SCAN+rVV10 single point of a molecule in our DFT code, with a search for lower electronic states (3 atoms): 21 s on 8 vCPUs (AMD EPYC).", "r²SCAN+rVV10 search for saddles and their ends in our DFT code, with the learned potential PET-MAD choosing the steps (85 atoms): 153 s on 16 vCPUs (AMD EPYC).", "rev-vdW-DF2 single point of a molecule in our DFT code, with a search for lower electronic states (3 atoms): 18 s on 8 vCPUs (AMD EPYC).", "RPBE single point of a molecule in our DFT code, with a search for lower electronic states (3 atoms): 14 s on 8 vCPUs (AMD EPYC).", "HSE06-D3(BJ) single point of a molecule in our DFT code, with a search for lower electronic states (3 atoms): 18 s on 8 vCPUs (AMD EPYC).", "rev-vdW-DF2 single point in our DFT code, with a search for lower electronic states, 2 runs (82 to 85 atoms): 39 to 43 s each on 16 vCPUs (AMD EPYC).", "RPBE single point in our DFT code, with a search for lower electronic states, 2 runs (82 to 85 atoms): 29 to 32 s each on 16 vCPUs (AMD EPYC).", "HSE06-D3(BJ) single point in our DFT code, with a search for lower electronic states (82 atoms): 18 s on one H200.", "HSE06-D3(BJ) single point in our DFT code, with a search for lower electronic states (85 atoms): 361 s on 16 vCPUs (Intel Xeon).", "r²SCAN+rVV10 force constants by finite differences in our DFT code, 2 runs (82 to 85 atoms): 259 to 1,092 s each on 16 vCPUs (AMD EPYC, AMD EPYC 9755).", "r²SCAN+rVV10 force constants by finite differences in our DFT code (3 atoms): 59 s on 8 vCPUs (Intel Xeon).", "single points of a molecule or a capped cluster in HSE06-D3(BJ), ωB97M-V, r²SCAN+rVV10, in a triple-zeta basis, in our DFT code, 3 runs (3 to 21 atoms): 6 to 27 s each on 8 vCPUs (AMD EPYC, AMD EPYC 9755, Intel Xeon).", "CCSD(T) of a molecule or a capped cluster in a triple-zeta basis, with MP2 in a quadruple-zeta one, in our DFT code, 2 runs (18 to 21 atoms): 45 to 135 s each on 16 vCPUs (AMD EPYC).", "CCSD(T) of a molecule or a capped cluster in a triple-zeta basis, with MP2 in a quadruple-zeta one, in our DFT code (3 atoms): 8 s on 8 vCPUs (Intel Xeon)."]}